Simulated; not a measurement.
{"formula": "CaMgZn2Al", "space_group": "I-4m2", "property": "Bader charges", "method": {"name": "r²SCAN, with Bader's analysis of the density", "program": "our DFT code", "known_error": "In our tests on over 100 crystals, our DFT code's and VASP's mean charges of an element differed by 0.01 e in the median, and by about 0.3 e at most, in perchlorates, where our DFT code's match a calculation with all the electrons."}, "notes": ["A Bader charge is not an oxidation state: in a salt it's usually smaller, and in an alloy it also counts how the atoms share the space.", "Our own script averages the atoms' charges, and gives any maximum of the density on a bond between two like atoms of a non-metal or metalloid to those atoms.", "Electrons between the atoms, as in an electride, count as an atom's unless the density has a maximum there."], "structure": {"cell": {"a": 4.254, "c": 11.371}, "sites": [["Ca", "2a", 0, 0, 0], ["Mg", "2c", 0, 0.5, 0.25], ["Zn", "4e", 0, 0, 0.3919], ["Al", "2d", 0, 0.5, 0.75]], "relaxed_in": "r²SCAN", "starting_structure": "a calculated one from the Alexandria database"}, "values": {"mean_charges_e": {"Ca": 1.39, "Mg": 1.43, "Zn": -1.4, "Al": -0.02}, "mean_basin_volumes_Å3": {"Ca": 15.2, "Mg": 7.5, "Zn": 29.0, "Al": 22.3}}, "ground_state": {"method": "r²SCAN", "program": "our DFT code", "energy_above_hull_meV_per_atom": 23, "magnetic_order": "none"}, "run_times": {"this_property": ["Our DFT code, r²SCAN single point with Bader charges (5 atoms, 864 k-points): 16 s on 4 vCPUs (AMD EPYC)."]}}